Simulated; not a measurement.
{"formula": "ZnSe", "space_group": "F-43m", "property": "point defect", "of": {"defect": "Br on Se's site"}, "method": {"name": "r²SCAN supercell at one k-point, searched from several starting structures in PBEsol, corrected for its size, and set against HSE06's band edges, with the energies of the states that are stable or nearly so from a larger supercell of 128 atoms", "program": "VASP 6.6.1, with our DFT code for the band edges and the permittivity, and pydefect 0.10.1 for the correction", "known_error": "Twenty donors' levels were 0.15 eV from measured ones on average, but the seven deeper than 0.1 eV were 0.4 off and the worst 1.4; formation energies were 0.5 eV off for Schottky and Frenkel pairs, nearly all in halides, and a like calculation of neutral oxygen vacancies was 0.8 eV off; those tests had no larger supercell."}, "notes": ["Charges from +1 to −1 were calculated, in a supercell of 54 atoms whose images lie 12.0 Å apart. There, at one mean-value k-point, away from Γ, VASP relaxed nine defect structures with PBEsol, and then, with r²SCAN, the best at each charge that the defect held. A relaxation stops, often at its first step in the second functional, once it is predicted to gain under 4 meV more in the first or 8 meV in the second, and that gain is counted. One that runs out of steps may have up to 50 meV left. The size correction (after Kumagai and Oba) uses a static permittivity of 9.5.", "The remaining notes are on the crystal's structure and ground state.", "The gap in r²SCAN is typically 20 to 30% too narrow, by our tests."], "caution": "Some of these results are doubtful; see the notes after them.", "structure": {"cell": {"a": 5.666}, "sites": [["Zn", "4a", 0, 0, 0], ["Se", "4c", 0.25, 0.25, 0.25]], "relaxed_in": "r²SCAN", "starting_structure": "a measured one from the Crystallography Open Database"}, "values": {"host_band_gap_eV": 2.42, "stable_charges": [1, 0], "transition_levels": [{"charges": "+1/0", "above_valence_band_eV": 2.4, "below_conduction_band_eV": 0.02, "kind": "shallow donor"}], "formation_energy_with_fermi_level_at_valence_band_top_eV": {"+1": -1.03, "0": 1.37}, "formation_energy_with_fermi_level_in_mid_gap_eV": 0.18, "growth_for_these_energies": {"favours_the_defect": "most", "chemical_potentials_from_elements_at_0_K_eV": {"Br": -1.57, "Se": -1.7}, "in_equilibrium_with": ["elemental Zn", "solid ZnBr₂ from the Materials Project"]}}, "ground_state": {"method": "r²SCAN", "program": "our DFT code", "energy_above_hull_meV_per_atom": 0, "magnetic_order": "none"}, "notes_on_the_results": {"notes": ["Aligned by the mean electrostatic potential, HSE06's valence-band top lies 0.33 eV below r²SCAN's, and its conduction-band bottom 0.22 eV above r²SCAN's, whose gap is 1.86 eV with the supercell's settings. Unless it is said below, a deep level stays put while those edges move, so its depth changes by that edge's shift.", "With r²SCAN, VASP also relaxed the states that are stable or nearly so in a larger supercell, of 128 atoms whose images lie 16.0 Å apart, and corrected them likewise. That changed their energies by −0.01 eV at +1. The results include those changes, while the structures and any other state's energy are the first cell's. Counting from the valence-band top, the first cell alone gave (+1/0) shallow, about 0.021 eV from the conduction-band bottom by a hydrogen-like model.", "The level (+1/0) is shallow: no deeper state of its electron was found by a search that began in PBEsol, and a hydrogen-like model with a calculated band mass of 0.14 free-electron masses binds it by roughly 0.021 eV.", "At a charge of +1, it has 4 Zn at 2.65 to 2.72 Å, where Se had 4 Zn at 2.45 Å.", "At a charge of −1 the extra electrons spread widely from each of the search's usual starting structures that settled in PBEsol, whose conduction band lies too low. So four distorted starting structures were relaxed again at a k-point where that band lies 0.85 eV higher. The lowest structure that kept those electrons localised was relaxed in r²SCAN at the usual k-point, and kept them there too.", "With the Fermi level at the valence-band top, the formation energy is 4.62 eV at a charge of −1. By these runs that charge is never stable, and in a larger cell the defect may not keep it.", "Br₂ is taken as no richer than at 1000 K and 1 bar, and all else is at 0 K. With the Fermi level less than 1.03 eV above the valence-band top its energy is below zero, so it would form until it had pushed the Fermi level back.", "Only the nearest neighbours are listed, so longer bonds may be left out. HSE06 often makes so wide a gap too narrow, by a few tenths of an eV or, in the widest, by over 2 eV, so levels may lie further from one edge or both than is given, and one just inside the true gap may be missed. The edges' error also passes into the formation energies of charged states, and of those with a shallow or localised carrier."]}, "run_times": {"this_property": ["Our DFT code, r²SCAN single point (2 atoms, 6×6×6 k-mesh): 4 s on 4 vCPUs (Intel Xeon).", "Our DFT code, HSE06 single point (2 atoms, 6×6×6 k-mesh): 4 s on 16 vCPUs (Intel Xeon).", "Our DFT code, r²SCAN single point with band energies (2 atoms, 7×7×7 k-mesh, bands at 4 k-points): 4 s on 4 vCPUs (Intel Xeon).", "Our DFT code, r²SCAN DFPT Γ-point phonons, permittivity and Born charges with their ground state (2 atoms, 7×7×7 k-mesh, 10×10×10 k-mesh for the density and further k-points of its own for the field's response): 21 s on 4 vCPUs (Intel Xeon).", "pydefect, finite-size charge corrections, 10 runs: 2 to 3 s each on 4 vCPUs, summing to 21 s.", "Its runs, timed or not, include those on the perfect crystal, and any on an element, but not those behind its hull of competing phases."]}}